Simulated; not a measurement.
{"series": "Reduction of M(VI) with 2 × fluoride, at a net charge of −2, to M(V), with a proton for each electron", "what_changes": "the element M", "about": "These values are gathered from the members' own records, and the series may have further members that aren't given here. A pair of members is compared in the methods that have both. The methods disagree on it if two put it in opposite orders, each by more than any stated margin, and it's otherwise too close to tell if one is within that margin. Signs are counted likewise. A percentage is null where the mean size is within the margin. Agreement between methods doesn't show that they're right.", "quantities": [{"quantity": "standard potential against the hydrogen electrode, in V, with 12 outer waters", "methods_and_checks": ["Single points in def2-TZVPD and SMD water, with any CCSD(T) in a local approximation (DLPNO) and near its basis limit, on B3LYP-D4's structures and vibrations of the lowest forms that a learned potential proposed, at 25 °C. Any CCSD(T) has ωB97M-V's outer waters. All methods share their arrangements, which scatter by about 6 kJ/mol a solute, so small differences between members may be chance. Against 76 potentials that were measured, or follow from measured constants, ωB97M-V's values with 12 outer waters were 0.20 V off on average (34% of their mean size), with a mean error of +0.12. The other methods' average misses were: PBE0-D3(BJ) 0.19, r²SCAN-D4 0.31, CCSD(T) 0.08 (on 12). Between like-charged cases that differ only in the ion or the ligand, the 104 changes were off by 35% of their measured mean size, and 96% of the 83 of 0.2 V or more had the right sign. Within one oxidation state, the 46 changes were off by 14% of their measured mean size, and 100% of the 35 of 0.2 V or more had the right sign. The check of ωB97M-V, whose marks were 0.3 V, 50% and 85%, was passed."], "members": [{"member": "Mo", "note": "[MoO₃F₂(H₂O)]²⁻ + H⁺ + e⁻ ⇌ [MoOF₂(OH)₃]²⁻.", "ωB97M-V": 0.19, "PBE0-D3(BJ)": 0.01, "r²SCAN-D4": -0.37}, {"member": "W", "note": "[WO₂F₂(OH)₂]²⁻ + H⁺ + e⁻ ⇌ [WOF₂(OH)₃]²⁻. Its record lists a doubt.", "ωB97M-V": -0.34, "PBE0-D3(BJ)": -0.44, "r²SCAN-D4": -0.75}], "agreement": {"margin": 0.05, "all methods": {"on_each_member's_sign": {"agree": 1, "disagree": 1}, "on_each_pair's_order": {"agree": 1, "disagree": 0}}, "PBE0-D3(BJ) against ωB97M-V": {"on_each_member's_sign": {"agree": 1, "disagree": 0, "too_close_to_tell": 1}, "on_each_pair's_order": {"agree": 1, "disagree": 0}, "mean_difference": -0.14, "mean_absolute_difference_as_percent_of_the_mean_size": 52.8, "mean_absolute_difference_in_changes_between_members_as_percent_of_their_mean_size": 15.1}, "r²SCAN-D4 against ωB97M-V": {"on_each_member's_sign": {"agree": 1, "disagree": 1}, "on_each_pair's_order": {"agree": 1, "disagree": 0}, "mean_difference": -0.485, "mean_absolute_difference_as_percent_of_the_mean_size": 183.0, "mean_absolute_difference_in_changes_between_members_as_percent_of_their_mean_size": 28.3}}}, {"quantity": "standard potential against the hydrogen electrode, in V, with no outer waters", "methods_and_checks": ["Single points in def2-TZVPD and SMD water, with any CCSD(T) in a local approximation (DLPNO) and near its basis limit, on B3LYP-D4's structures and vibrations of the lowest forms that a learned potential proposed, at 25 °C. Each species' form was chosen by ωB97M-V, allowing for outer waters, and so needn't be its lowest without them, or in another method. Against 76 potentials that were measured, or follow from measured constants, ωB97M-V's values with no outer waters were 0.47 V off on average (83% of their mean size), with a mean error of +0.43. The other methods' average misses were: PBE0-D3(BJ) 0.36, r²SCAN-D4 0.27, LC-ωPBE-D3(BJ) 0.44, CCSD(T) 0.29 (on 12). Between like-charged cases that differ only in the ion or the ligand, the 104 changes were off by 29% of their measured mean size, and 99% of the 83 of 0.2 V or more had the right sign. Within one oxidation state, the 46 changes were off by 18% of their measured mean size, and 100% of the 35 of 0.2 V or more had the right sign. The check of ωB97M-V, whose marks were 0.3 V, 50% and 85%, was missed."], "members": [{"member": "Mo", "note": "[MoO₃F₂(H₂O)]²⁻ + H⁺ + e⁻ ⇌ [MoOF₂(OH)₃]²⁻.", "ωB97M-V": 0.17, "PBE0-D3(BJ)": -0.02, "r²SCAN-D4": -0.38, "LC-ωPBE-D3(BJ)": 0.26}, {"member": "W", "note": "[WO₂F₂(OH)₂]²⁻ + H⁺ + e⁻ ⇌ [WOF₂(OH)₃]²⁻. Its record lists a doubt.", "ωB97M-V": -0.49, "PBE0-D3(BJ)": -0.61, "r²SCAN-D4": -0.91, "LC-ωPBE-D3(BJ)": -0.42}], "agreement": {"margin": 0.05, "all methods": {"on_each_member's_sign": {"agree": 1, "disagree": 1}, "on_each_pair's_order": {"agree": 1, "disagree": 0}}, "PBE0-D3(BJ) against ωB97M-V": {"on_each_member's_sign": {"agree": 1, "disagree": 0, "too_close_to_tell": 1}, "on_each_pair's_order": {"agree": 1, "disagree": 0}, "mean_difference": -0.155, "mean_absolute_difference_as_percent_of_the_mean_size": 47.0, "mean_absolute_difference_in_changes_between_members_as_percent_of_their_mean_size": 10.6}, "r²SCAN-D4 against ωB97M-V": {"on_each_member's_sign": {"agree": 1, "disagree": 1}, "on_each_pair's_order": {"agree": 1, "disagree": 0}, "mean_difference": -0.485, "mean_absolute_difference_as_percent_of_the_mean_size": 147.0, "mean_absolute_difference_in_changes_between_members_as_percent_of_their_mean_size": 19.7}, "LC-ωPBE-D3(BJ) against ωB97M-V": {"on_each_member's_sign": {"agree": 2, "disagree": 0}, "on_each_pair's_order": {"agree": 1, "disagree": 0}, "mean_difference": 0.08, "mean_absolute_difference_as_percent_of_the_mean_size": 24.2, "mean_absolute_difference_in_changes_between_members_as_percent_of_their_mean_size": 3.0}}}]}